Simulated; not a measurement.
{"formula": "BiCuNpO6", "space_group": "P-31c", "property": "relaxed structure and formation energy", "method": {"name": "r²SCAN", "program": "dft", "known_error": "On compounds of Pa to Cm in our tests, with or without rVV10, it missed over 50 measured formation enthalpies by 0.07 to 0.08 eV per atom and 147 volumes by 2.2% on average."}, "notes": ["A learned potential took the relaxation's first steps, and DFT finished it. No distortion of lower symmetry was looked for, except any that an order of spins or orbitals brings, so the crystal may be unstable against one.", "The values with spin–orbit coupling rest on a further run, with no atom moved and the spins started along c. All the others leave it out. With Pa to Cm we haven't tested the coupling's effect on the formation energy against measurement, and it can differ much between functionals and between programs.", "The hull is built from a list of measured and predicted phases of these elements, in the same method. Most of those were relaxed by a learned potential and then loosely by DFT, which in a few left the potential's cell as it was.", "In our tests the cohesive energies of 22 transition metals missed by 0.4 eV per atom on average, and a compound carries its elements' errors in proportion.", "In our tests the cohesive energies of Th to Cm missed by up to 1 eV per atom.", "Without spin–orbit coupling, which lowers free atoms of Tl, Pb, Bi and Po, the cohesive energy is too high.", "Our list of phases has no other structure of this formula, so none was compared.", "r²SCAN binds monovalent Cu in oxides too weakly against divalent Cu and the metal, by about 0.1 eV for each Cu atom in our test against measurement. So it makes Cu₂O unstable against CuO and Cu, though the real one is stable.", "A partly filled 5f shell has several states in r²SCAN, and a calculation can end in one that is up to 0.1 eV per atom above the lowest, with another gap and another ranking of the magnetic orders.", "The moments on neptunium are the spins alone, without the orbital moment, which opposes the spin and is usually as large or larger. The real moments on neptunium, and their order, may be quite different, or they may vanish.", "Neptunium has no stable isotope, so this crystal is radioactive.", "Its two gaps alone don't show whether spin–orbit coupling has inverted the bands.", "With spin–orbit coupling a gap in r²SCAN is usually too narrow, unless the bands are inverted, so it needn't be nearer the real one than the gap without.", "r²SCAN can choose the wrong magnetic order, or give one to a crystal that really has none."], "structure": {"cell": {"a": 5.268, "c": 10.125}, "sites": [["Bi", "2b", 0, 0, 0], ["Cu", "2c", "1/3", "2/3", 0.25], ["Np", "2d", "2/3", "1/3", 0.25], ["O", "12i", -0.0086, 0.3524, 0.6392]], "relaxed_in": "r²SCAN", "before_relaxation": {"source": "a calculated one from the Alexandria database", "space_group": "P-31c", "cell": {"a": 5.34, "c": 10.222}, "sites": [["Bi", "2b", 0, 0, 0], ["Cu", "2c", "1/3", "2/3", 0.25], ["Np", "2d", "2/3", "1/3", 0.25], ["O", "12i", 0.008, 0.3583, 0.6386]]}}, "values": {"formation_energy_eV_per_atom": -1.826, "energy_above_hull_meV_per_atom": 69, "cohesive_energy_eV_per_atom": 4.89, "band_gap_eV": 0.52, "gap_is_direct": false, "least_direct_gap_eV": 0.63, "density_g_per_cm3": 8.27, "volume_Å3_per_atom": 13.52, "magnetic_order": "antiferromagnetic", "kind_of_order_is_decided_in_this_method": true, "net_moment_μB_per_formula_unit": 0.0, "formation_energy_with_spin_orbit_eV_per_atom": -1.801, "band_gap_with_spin_orbit_eV": 0.34, "dimensions_of_bonding": 3, "is_polar": false, "nearest_neighbours_Å": {"Cu–O": 2.01, "Np–O": 2.06, "Bi–O": 2.35}, "neighbours": {"Bi": "6 O at 2.35 Å [BiO₆ octahedron]", "Cu": "6 O at 2.01 Å [CuO₆ octahedron, angles 85 to 92°]", "Np": "6 O at 2.06 Å [NpO₆ octahedron, angles 82 to 93°]", "O": "1 Cu at 2.01 Å, 1 Np at 2.06 Å and 1 Bi at 2.35 Å"}, "shortest_distances_of_other_pairs_Å": {"Cu–Np": 3.04, "Bi–Cu": 3.96, "Bi–Np": 3.96}, "lowest_mixture_of_other_formulas": [{"formula": "Bi2NpO6", "space_group": "Pca2_1", "share_of_atoms": 0.5, "formation_energy_eV_per_atom": -2.12, "structure_is_by_analogy": true}, {"formula": "CuNpO4", "space_group": "P2_1/c", "share_of_atoms": 0.333, "formation_energy_eV_per_atom": -2.244, "structure_is_from": "Alexandria"}, {"formula": "Cu3O4", "space_group": "P2_1/c", "share_of_atoms": 0.13, "formation_energy_eV_per_atom": -0.668, "structure_is_by_analogy": true}, {"formula": "O2", "space_group": "C2/m", "share_of_atoms": 0.037, "formation_energy_eV_per_atom": -0.028, "structure_is_from": "the Materials Project"}], "energy_above_that_mixture_meV_per_atom": 69}, "notes_on_the_results": {"notes": ["Through its 6 O, Bi shares corners with 6 Cu and 6 Np. Through its 6 O, Cu shares edges with 3 Np, and corners with 6 Bi. Through its 6 O, Np shares edges with 3 Cu, and corners with 6 Bi.", "The formation energy is relative to rhombohedral Bi, fcc Cu, α-Np and O₂ molecules.", "The band gap is indirect, from a point near k = (0.33, 0.33, 0.18) to a point near k = (0, 0, 0.25). The least direct gap lies at Γ. r²SCAN puts the filled 5f levels of neptunium too high and the empty ones too low, so the real gap may be much wider than r²SCAN's, as it was by 1.5 to 2 eV in our tests of three dioxides. Here k is in the reciprocal axes of the conventional cell."]}, "run_times": {"relaxation_and_ground_state": ["The learned potential PET-OMat, first guess at the structure, which DFT may not use (18 atoms): 13 s on 4 vCPUs (AMD EPYC).", "r²SCAN single point, 11 runs (18 atoms): from 14 s (75 k-points, light settings) to 85 s (75 k-points, spin-polarised, light settings) on 4 vCPUs (Intel Xeon), summing to 8.1 min.", "r²SCAN single point, 25 runs (spin-polarised): from 13 s (36 atoms, 50 k-points, light settings) to 4.8 min (36 atoms, 48 k-points, light settings) on 16 vCPUs, summing to 34 min.", "r²SCAN relaxation, 2 runs (18 atoms, spin-polarised): 53 s (75 k-points, 4 steps) and 88 s (196 k-points, 6 steps) on 16 vCPUs (Intel Xeon).", "r²SCAN single point with band energies, 3 runs (18 atoms, 196 k-points, spin-polarised): from 30 s (bands at 74 k-points) to 92 s (bands at 21 k-points) on 16 vCPUs, summing to 2.8 min.", "r²SCAN single point with band energies (18 atoms, 75 k-points, bands at 11 k-points, spin-polarised): 99 s on 4 vCPUs (Intel Xeon).", "r²SCAN+SOC single point with band energies, 4 runs (18 atoms, 75 k-points): from 79 s (bands at 11 k-points) to 7.2 min (with a search for the band edges over many further k-points) on 16 vCPUs, summing to 18 min.", "Together these used 16 vCPU-hours."]}}